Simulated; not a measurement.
{"formula": "CuScSeS", "space_group": "C2/m", "property": "Seebeck coefficient against doping and temperature", "of": {"carriers": "electrons"}, "method": {"name": "Boltzmann equation at a constant relaxation time, on r²SCAN's bands with spin–orbit coupling", "program": "The DFT code and BoltzTraP2 26.3.1", "known_error": "In our tests on 18 doped crystals with gaps under 1 eV in r²SCAN, it missed 76 measured coefficients by 24 μV/K in the median, and nine in ten by under 100."}, "notes": ["BoltzTraP2 interpolated the bands from 451 k-points that symmetry leaves distinct, and misses further points near the edges by about 1 meV.", "Each mass is that of one parabolic band with as many electrons and the same conductivity or Seebeck coefficient. Those are of the electrons alone, and count the undoped crystal's own among them.", "The values without an axis are for grains of all orientations side by side. In so low a symmetry the axes are the conductivity's principal ones, which are found anew at each doping and temperature.", "While one sign of carrier conducts, the coefficient depends on how the relaxation time changes with energy, and not on its length. The second set of values has scattering in proportion to the density of states, which in doped crystals missed measurements by more, nearly always falling short, and sometimes had the wrong sign.", "Doping only moves the Fermi level in the static crystal's bands, which is crude at 10²¹ per cm³. Phonon drag and polarons are left out, and whether the crystal can be so doped or so heated isn't calculated.", "The remaining notes are on the crystal's structure and ground state.", "r²SCAN puts Cu's and Ag's filled d levels too high, so such a compound's gap is typically 0.6 to 1.1 eV too narrow, and can close."], "caution": "Some of these results are doubtful; see the notes after them.", "values": {"net_doping_per_cm3": [1e+18, 1e+19, 1e+20, 1e+21], "seebeck_coefficient_microvolt_per_K": {"300 K": [-608, -410, -213, -60], "600 K": [-684, -486, -290, -117], "900 K": [-455, -536, -343, -162]}, "seebeck_coefficient_with_scattering_by_density_of_states_microvolt_per_K": {"300 K": [-592, -394, -197, -30], "600 K": [-647, -451, -252, -68], "900 K": [33, -469, -291, -102]}, "seebeck_coefficient_by_axis_microvolt_per_K": {"best conducting": {"300 K": [-606, -407, -210, -52], "600 K": [-676, -478, -281, -108], "900 K": [-560, -529, -334, -156]}, "second": {"300 K": [-610, -412, -215, -71], "600 K": [-695, -497, -301, -132], "900 K": [-411, -549, -358, -177]}, "third": {"300 K": [-616, -418, -221, -66], "600 K": [-690, -492, -295, -113], "900 K": [-240, -525, -336, -145]}}, "conductivity_over_relaxation_time_1e18_per_ohm_m_s": {"300 K": [0.027, 0.27, 2.6, 24], "600 K": [0.025, 0.25, 2.5, 23], "900 K": [0.033, 0.23, 2.3, 21]}, "conductivity_over_relaxation_time_by_axis_1e18_per_ohm_m_s": {"best conducting": {"300 K": [0.045, 0.45, 4.4, 37], "600 K": [0.04, 0.4, 4.0, 34], "900 K": [0.046, 0.36, 3.5, 31]}, "second": {"300 K": [0.026, 0.26, 2.5, 25], "600 K": [0.025, 0.25, 2.5, 25], "900 K": [0.037, 0.25, 2.5, 25]}, "third": {"300 K": [0.0096, 0.096, 0.97, 10], "600 K": [0.0097, 0.097, 0.97, 9.4], "900 K": [0.015, 0.091, 0.9, 8.3]}}, "undoped_seebeck_coefficient_microvolt_per_K": {"600 K": 220, "900 K": 120}, "undoped_seebeck_coefficient_with_scattering_by_density_of_states_microvolt_per_K": {"600 K": 714, "900 K": 435}, "undoped_seebeck_coefficient_by_axis_microvolt_per_K": {"best conducting": {"600 K": 395, "900 K": 186}, "second": {"600 K": -106, "900 K": -111}, "third": {"600 K": 447, "900 K": 389}}, "undoped_conductivity_over_relaxation_time_1e18_per_ohm_m_s": {"600 K": 0.0006, "900 K": 0.026}, "undoped_conductivity_over_relaxation_time_by_axis_1e18_per_ohm_m_s": {"best conducting": {"600 K": 0.00083, "900 K": 0.032}, "second": {"600 K": 0.00066, "900 K": 0.028}, "third": {"600 K": 0.00032, "900 K": 0.016}}, "undoped_carriers_of_each_sign_per_cm3": {"600 K": 8600000000000000.0, "900 K": 4.3e+17}, "fermi_level_above_the_conduction_band_bottom_eV": {"300 K": [-0.13, -0.07, 0.0, 0.14], "600 K": [-0.3, -0.18, -0.05, 0.12], "900 K": [-0.48, -0.31, -0.13, 0.09]}, "conductivity_mass_in_electron_masses": {"300 K": [1.1, 1.1, 1.1, 1.2], "600 K": [1.1, 1.1, 1.1, 1.2], "900 K": [1.2, 1.2, 1.2, 1.3]}, "seebeck_mass_in_electron_masses": {"300 K": [2.4, 2.4, 2.3, 2.1], "600 K": [2.2, 2.2, 2.2, 2.2], "900 K": [2.2, 2.2, 2.2, 2.3]}, "highest_power_factor_over_relaxation_time_1e10_W_per_m_K2_s": {"300 K": 13, "600 K": 32, "900 K": 57}, "doping_at_that_power_factor_per_cm3": {"300 K": 2e+20, "600 K": 7e+20, "900 K": 1e+21}, "seebeck_coefficient_at_that_power_factor_microvolt_per_K": {"300 K": -163, "600 K": -136, "900 K": -162}, "gap_of_these_bands_eV": 0.98}, "structure": {"cell": {"a": 13.948, "b": 3.779, "c": 6.601, "beta": 115.74}, "sites": [["Cu", "4i", 0.0648, 0, 0.3909], ["Sc", "4i", 0.2534, 0, 0.2649], ["Se", "4i", 0.1269, 0, 0.8069], ["S", "4i", 0.3655, 0, 0.6914]], "relaxed_in": "r²SCAN", "starting_structure": "a calculated one, made by putting other elements into a structure from the Materials Project or the Crystallography Open Database and relaxing it with the learned potential PET-OMat"}, "ground_state": {"method": "r²SCAN", "program": "dft", "energy_above_hull_meV_per_atom": 1, "magnetic_order": "none"}, "notes_on_the_results": {"notes": ["The undoped crystal's own electrons and holes change the coefficient by 10 μV/K or more up to 10¹⁸ per cm³ at 900 K, and the second set's often at heavier doping and lower temperature too. Those values hang on the gap, and on giving electrons and holes the same relaxation time. r²SCAN usually makes a gap too narrow. HSE06 gives these bands a gap of 1.63 eV.", "The bands have a gap of 0.98 eV, against a gap of 1.01 eV without spin–orbit coupling.", "Within 0.3 eV of their bottom, the conduction bands have minima at the zone-boundary point k = (0.5, 0.5, −0.5) (one valley), at Γ (one valley, 0.11 eV higher) and at the zone-boundary point k = (0.5, 0.5, −0.5) (one valley, 0.29 eV higher). Here k is in the reciprocal axes of the conventional cell. Valleys with a barrier of under 15 meV between them count as one.", "The undoped values hang on the gap, and the coefficient above all on the assumption that electrons and holes have the same relaxation time. At 600 K they hold only for a perfect crystal, since a real one's defects can outnumber so few carriers. At 600 K the coefficient can be tens of μV/K off, since the sums count no state over 18 kT from the Fermi level. At 300 K the gap is too wide for the sums to give them.", "The highest power factor is sought among the dopings of 10¹⁷ to 10²¹ per cm³ that give the coefficient the carriers' own sign, and leave the Fermi level within 0.5 eV of the gap. At 900 K it is still rising at one of those limits."]}, "run_times": {"this_property": ["r²SCAN+SOC single point with band energies, 3 runs (8 atoms, 60 k-points): from 16 s (bands at 72 k-points) to 32 s (bands at 232 k-points) on 16 vCPUs (AMD EPYC), summing to 79 s.", "BoltzTraP2, band interpolation and Boltzmann transport (8 atoms, 9 bands, 451 irreducible k-points): 8 s on 4 vCPUs (Intel Xeon).", "BoltzTraP2, band interpolation and search for valleys (8 atoms, 9 bands, 451 irreducible k-points): 6 s on 4 vCPUs (Intel Xeon).", "Together these used 22 vCPU-minutes."]}}